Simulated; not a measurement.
{"formula": "V5P3", "space_group": "P6_3/mcm", "property": "surface energy and work function", "of": {"face": "(0 0 0 1)", "terminations": ["V3P3, with 2 V at 1.20 Å beneath it as cut", "2 V, with V3P3 at 1.20 Å beneath it as cut"]}, "method": {"name": "r²SCAN on a slab", "program": "dft", "known_error": "In our r²SCAN tests on four faces of Fe and Ni, work functions were 0.25 to 1.0 eV too low, and Fe's mean surface energy matched measurement; other magnets' are untested."}, "notes": ["Those differ slightly, which adds to the error of any difference between the runs, and can by itself fail a check.", "The surface stress is rough: in our test on one face of a metal, it went from 0.8 to 1.9 N/m with the mesh and the thickness.", "The moments are sizes, for each element's outermost atoms, however deep those lie. Each is within a sphere whose radius is about 0.4 of its atom's shortest bond, so a change in that bond at the face changes the value by that alone.", "The cut breaks 33.7 V–V (2.39 to 2.97 Å) and 28.9 V–P (2.46 to 2.56 Å) bonds per nm², for the two new faces together.", "The slab's two sides differ, so its energy and stress are their means, and any pair of numbers is in the order of the terminations.", "The slab is bare and stoichiometric. A learned potential (PET-OMat) chose its cut and starting positions, from which r²SCAN relaxed it, with its middle held. A reconstruction may have been missed, and no other thickness was tried."], "caution": "Some of these results are doubtful; see the notes after them.", "structure": {"cell": {"a": 6.923, "c": 4.787}, "sites": [["V", "4d", "1/3", "2/3", 0], ["V", "6g", 0.2552, 0, 0.25], ["P", "6g", 0.6139, 0, 0.25]], "relaxed_in": "r²SCAN", "starting_structure": "a calculated one from the Materials Project", "slab": {"atoms": 48, "thickness_A": 14.4, "surface_cell": {"a": 6.92, "b": 6.93, "gamma": 60.1}}}, "values": {"mean_surface_energy_J_per_m2": 1.64, "work_function_eV": [4.34, 3.44], "mean_tensile_surface_stress_averaged_over_directions_N_per_m": 2.3, "outer_atoms_move_out_from_slab_middle_A": [{"V": -0.31, "P": 0.04}, {"V": -0.03}], "moment_within_spheres_of_topmost_atoms_μB": [{"V": 0.69}, {"V": 0.63}], "their_moment_within_spheres_in_the_crystal_μB": [{"V": {"least": 0.42, "greatest": 0.75}}, {"V": 0.0}]}, "ground_state": {"method": "r²SCAN", "program": "dft", "energy_above_hull_meV_per_atom": 63, "magnetic_order": "ferrimagnetic", "kind_of_order_is_decided_in_this_method": false}, "notes_on_the_results": {"notes": ["The final run leaves forces of up to 0.22 eV/Å, so the slab isn't fully relaxed.", "The slab was started in the crystal's magnetic order, and no other was tried, but the spins of some V atoms near a face turned over.", "Another cut of this face, which the learned potential puts about as low or lower, wasn't calculated to the end or failed a check.", "The remaining notes are on the crystal's structure and ground state.", "The magnetic order is undecided, since the lowest states are too close to rank with confidence. DFT often gives a metal weak moments that the real one lacks, so this one's may not be real."]}, "run_times": {"this_property": ["The learned potential PET-OMat, first guess at the structure, which DFT may not use (16 atoms): 10 s on 4 vCPUs (Intel Xeon).", "The learned potential PET-OMat, screening and relaxations of candidate slabs, 3 runs (at most 96 atoms): from 43 s (1 face) to 3.2 min (11 faces) on 16 vCPUs (AMD EPYC), summing to 4.8 min.", "r²SCAN relaxation in a fixed cell, 3 runs (spin-polarised, cell with vacuum): from 2.0 min (32 atoms, 48 k-points, 5 steps) to 8.2 min (48 atoms, 36 k-points, 7 steps) on 16 vCPUs, summing to 17 min.", "r²SCAN single point, 5 runs (spin-polarised): from 79 s (16 atoms, 1,056 k-points) to 3.8 min (80 atoms, 40 k-points, cell with vacuum) on 16 vCPUs, summing to 13 min.", "r²SCAN single point (16 atoms, 896 k-points, spin-polarised): 72 s on 4 vCPUs (AMD EPYC 9R45).", "r²SCAN relaxation in a fixed cell (48 atoms, 36 k-points, spin-polarised, cell with vacuum, 5 steps): 2.9 min on one H100 GPU.", "r²SCAN single point, with its SCF unconverged (48 atoms, 64 k-points, spin-polarised, cell with vacuum): 38 min on 16 vCPUs (AMD EPYC).", "r²SCAN single point (48 atoms, 64 k-points, spin-polarised, cell with vacuum): 6.0 min on one H100 GPU.", "Together these used 20 vCPU-hours and 8.9 min of an H100.", "These runs were for 4 cuts of its faces together."]}}